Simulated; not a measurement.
{"formula": "Sm2Cr2C3", "space_group": "C2/m", "property": "Bader charges", "method": {"name": "r²SCAN, with Bader's analysis of the density", "program": "our DFT code", "known_error": "In our tests on ten compounds of lanthanides with 4f in the core, our DFT code's charge on the lanthanide was 0.03 to 0.08 e higher than VASP's, and no other element's differed by more."}, "notes": ["A Bader charge is not an oxidation state: in a salt it's usually smaller, and in an alloy it also counts how the atoms share the space.", "Our own script averages the atoms' charges, and gives any maximum of the density on a bond between two like atoms of a non-metal or metalloid to those atoms.", "Electrons between the atoms, as in an electride, count as an atom's unless the density has a maximum there.", "The remaining notes are on the crystal's structure and ground state.", "Sm is calculated as trivalent, with its 4f electrons held in the core, so their moment and levels are left out. Its PAW file is pslibrary's, regenerated with an added f projector that was set by agreement with VASP.", "r²SCAN puts the magnetic metals Cr, Fe and Co too low in energy beside many of their compounds, so one that has been made can seem unstable, most of all where that element is among its competing phases.", "r²SCAN can give a metal moments that are too large, or that the real one lacks, and can choose the wrong order."], "values": {"mean_charges_e": {"Sm": 1.55, "Cr": 0.99, "C": -1.69}, "mean_basin_volumes_Å3": {"Sm": 17.9, "Cr": 10.7, "C": 13.9}}, "structure": {"cell": {"a": 10.396, "b": 3.475, "c": 5.672, "beta": 105.15}, "sites": [["Sm", "4i", 0.3973, 0, 0.6812], ["Cr", "4i", 0.1578, 0, 0.896], ["C", "2a", 0, 0, 0], ["C", "4i", 0.2929, 0, 0.2177]], "relaxed_in": "r²SCAN", "starting_structure": "a calculated one from the Materials Project"}, "ground_state": {"method": "r²SCAN", "program": "our DFT code", "energy_above_hull_meV_per_atom": 10, "magnetic_order_without_4f_moments": "antiferromagnetic"}, "run_times": {"this_property": ["Our DFT code, r²SCAN single point with Bader charges (14 atoms, 480 k-points, spin-polarised): 55 s on 16 vCPUs (AMD EPYC)."]}}